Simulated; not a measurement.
{"formula": "K2In3Cl8", "space_group": "C2/m", "property": "plasma frequency and Fermi velocity", "method": {"name": "r²SCAN+rVV10", "program": "The DFT code and BoltzTraP2 26.3.1", "known_error": "In our tests on 28 metals, its plasma frequencies missed the measured ones by 13% in the median and were mostly too high, most of all in the magnets Fe and FeSn, at 1.7 and 2.6 times the measured."}, "notes": ["BoltzTraP2 interpolated the bands from 413 irreducible k-points. The sums over the Fermi surface are at 300 K, without spin–orbit coupling. The plasma frequency is Drude's, unscreened. All electrons are taken to have one mean free path λ, which isn't calculated. Correlations that make electrons heavier are left out."], "caution": "Some of these results are doubtful; see the notes after them.", "values": {"plasma_frequency_eV": 1.26, "rms_fermi_velocity_1e5_m_per_s": 3.19, "resistivity_times_mean_free_path_1e-16_ohm_m2": 98.3, "lowest_plasma_frequency_eV": 0.07, "highest_plasma_frequency_eV": 2.16, "resistivity_times_mean_free_path_along_best_axis_1e-16_ohm_m2": 33.4, "resistivity_times_mean_free_path_along_worst_axis_1e-16_ohm_m2": null}, "structure": {"cell": {"a": 12.391, "b": 7.098, "c": 8.294, "beta": 93.81}, "sites": [["K", "4i", 0.3095, 0, 0.8902], ["In", "2a", 0, 0, 0], ["In", "4h", 0, 0.2131, 0.5], ["Cl", "4i", 0.1605, 0, 0.1946], ["Cl", "4i", 0.3674, 0, 0.5411], ["Cl", "8j", 0.0861, 0.2504, 0.8306]], "relaxed_in": "r²SCAN+rVV10", "starting_structure": "a calculated one from the Alexandria database"}, "ground_state": {"method": "r²SCAN+rVV10", "program": "dft", "energy_above_hull_meV_per_atom": 61, "magnetic_order": "none"}, "notes_on_the_results": {"notes": ["The plasma frequency is 2.16 eV along b, 0.29 along a and 0.07 normal to the ab plane, with a root mean square of 1.26. On their own k-mesh, these sums have 0.17 states per eV and atom at the Fermi level.", "The resistivity times λ is 33.4 × 10⁻¹⁶ Ω m² along b, 1800 along a and 28000 normal to the ab plane, with a harmonic mean of 98.3. A product of over 999 isn't given as a value, since it is only rough, and the k-mesh's noise can make it far too low.", "A plasma frequency under 0.2 eV may be mostly the k-mesh's noise.", "Its free electrons move almost only along one direction. Such a metal often opens a gap by a Peierls distortion, which needs a larger cell or less symmetry than the relaxation allows.", "The remaining notes are on the crystal's structure and ground state.", "In our runs, under 1% of the halogen-rich crystals that began from a measured structure were metals without moments. So the real crystal may distort, split its valences or take moments, and have a gap, though HSE06 seldom opened one in such a metal's own structure."]}, "run_times": {"this_property": ["r²SCAN+rVV10 single point with band energies, 5 runs (13 atoms, 135 k-points): from 12 s (bands at 69 k-points) to 47 s (bands at 413 k-points) on 16 vCPUs (Intel Xeon), summing to 2.4 min.", "BoltzTraP2, band interpolation and Boltzmann transport, 3 runs (13 atoms, 1 band): from 2 s (69 irreducible k-points) to 2 s (413 irreducible k-points) on 4 vCPUs (AMD EPYC), summing to 6 s.", "Together these used 39 vCPU-minutes."]}}